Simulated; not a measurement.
{"formula": "Tl3Y2BiSe6", "space_group": "C2/m", "property": "relaxed structure and formation energy", "method": {"name": "r²SCAN+rVV10", "program": "dft"}, "notes": ["A learned potential took the relaxation's first steps, and DFT finished it. No distortion of lower symmetry was looked for, except any that an order of spins or orbitals brings, so the crystal may be unstable against one.", "The values with spin–orbit coupling rest on a further run, with no atom moved. All the others leave it out. In our tests on four compounds of Pb, formation energies lay 0.12 eV per atom below measured enthalpies on average without the coupling, and 0.03 below with it.", "The hull is built from a list of measured and predicted phases of these elements, in the same method. Most of those were relaxed by a learned potential and then loosely by DFT, which in a few left the potential's cell as it was.", "In our tests the cohesive energies of 22 transition metals missed by 0.4 eV per atom on average, and a compound carries its elements' errors in proportion.", "Without spin–orbit coupling, which lowers free atoms of Tl, Pb, Bi and Po, the cohesive energy is too high.", "A label such as Tl1 counts that element's sites, in the structure's order.", "Our list of phases has no other structure of this formula, so none was compared.", "Without spin–orbit coupling, the gap in r²SCAN+rVV10 of a compound of Pb, Bi or Po can be far wider than the real one, as it is in PbTe and Bi₂Te₃.", "With spin–orbit coupling a gap in r²SCAN+rVV10 is usually too narrow, so it needn't be nearer the real one than the gap without."], "values": {"formation_energy_eV_per_atom": -1.238, "energy_above_hull_meV_per_atom": 2, "cohesive_energy_eV_per_atom": 4.11, "band_gap_eV": 0.92, "gap_is_direct": false, "least_direct_gap_eV": 1.78, "density_g_per_cm3": 7.05, "volume_Å3_per_atom": 28.92, "magnetic_order": "none", "formation_energy_with_spin_orbit_eV_per_atom": -1.176, "band_gap_with_spin_orbit_eV": 0.51, "least_direct_gap_with_spin_orbit_eV": 1.22, "dimensions_of_bonding": 3, "is_polar": false, "nearest_neighbours_Å": {"Y–Se": 2.87, "Bi–Se": 2.94, "Tl–Se": 3.24}, "neighbours": {"Tl1": "6 Se (2 at 3.24 and 4 at 3.30 Å) [TlSe₆ octahedron, angles 78 to 102°]", "Tl2": "6 Se (2 at 3.25, 2 at 3.29 and 2 at 3.30 Å) [TlSe₆ octahedron, angles 78 to 102°]", "Y": "6 Se (4 at 2.87 and 2 at 2.88 Å) [YSe₆ octahedron]", "Bi": "6 Se at 2.94 Å [BiSe₆ octahedron, angles 87 to 93°]", "Se1": "2 Y at 2.88 Å, 1 Bi at 2.94 Å and 3 Tl (1 at 3.24 and 2 at 3.29 Å)", "Se2": "2 Y at 2.87 Å, 1 Bi at 2.94 Å and 3 Tl (1 at 3.25 and 2 at 3.30 Å)"}, "lowest_mixture_of_other_formulas": [{"formula": "TlYSe2", "space_group": "R-3m", "share_of_atoms": 0.667, "formation_energy_eV_per_atom": -1.608, "structure_is_from": "the Materials Project"}, {"formula": "TlBiSe2", "space_group": "R-3m", "share_of_atoms": 0.333, "formation_energy_eV_per_atom": -0.505, "structure_is_from": "the Materials Project"}], "energy_above_that_mixture_meV_per_atom": 2}, "structure": {"cell": {"a": 7.239, "b": 12.542, "c": 8.015, "beta": 107.5}, "sites": [["Tl", "2a", 0, 0, 0], ["Tl", "4g", 0, 0.3343, 0], ["Y", "4h", 0, 0.1668, 0.5], ["Bi", "2d", 0, 0.5, 0.5], ["Se", "4i", 0.229, 0, 0.7091], ["Se", "8j", 0.2402, 0.3297, 0.7097]], "relaxed_in": "r²SCAN+rVV10", "before_relaxation": {"source": "a calculated one from the Alexandria database", "space_group": "C2/m", "cell": {"a": 7.334, "b": 12.704, "c": 8.107, "beta": 107.55}, "sites": [["Tl", "2a", 0, 0, 0], ["Tl", "4g", 0, 0.3338, 0], ["Y", "4h", 0, 0.1668, 0.5], ["Bi", "2d", 0, 0.5, 0.5], ["Se", "4i", 0.2282, 0, 0.7075], ["Se", "8j", 0.2397, 0.3296, 0.7076]]}}, "notes_on_the_results": {"notes": ["Through its 6 Se, each Tl shares edges with 6 Tl, 4 Y and 2 Bi, and corners with 4 Y and 2 Bi. Through its 6 Se, Y shares edges with 6 Tl, 3 Y and 3 Bi, and corners with 6 Tl. Through its 6 Se, Bi shares edges with 6 Tl and 6 Y, and corners with 6 Tl.", "The formation energy is relative to hcp Tl, hcp Y (ferromagnetic in r²SCAN+rVV10, unlike the real metal; the moments lower that metal by about 40 meV per Y atom), rhombohedral Bi and trigonal Se.", "No moments survive from a start with parallel spins.", "The band gap is indirect, from the zone-boundary point k = (0, 0, 0.5) to the zone-boundary point k = (0, 1, 0). The least direct gap lies at the zone-boundary point k = (0, 0, 0.5). Here k is in the reciprocal axes of the conventional cell."], "on_the_method": {"known_error": "On compounds with a large volume per atom in our tests, it missed measured formation enthalpies by 0.06 eV per atom and volumes by 1.7% on average. Its competing phases and elements may have used any of our builds. Put on one zero, their energies agreed within 0.13 meV per atom in nine of ten, but about one magnetic run in fifty ended in another state."}}, "run_times": {"relaxation_and_ground_state": ["The learned potential PET-MAD, first guess at the structure, which DFT may not use (12 atoms): 13 s on 4 vCPUs (AMD EPYC).", "r²SCAN+rVV10 single point, 2 runs (12 atoms): 11 s (3×3×3 k-mesh) and 26 s (30 k-points, spin-polarised) on 4 vCPUs (Intel Xeon).", "r²SCAN+rVV10 relaxation, 2 runs (12 atoms): 6 s (30 k-points, 6 steps) and 14 s (5×5×5 k-mesh, 4 steps) on 16 vCPUs (AMD EPYC).", "r²SCAN+rVV10 single point with band energies, 2 runs (12 atoms, 30 k-points): 7 s (bands at 39 k-points) and 33 s (bands at 77 k-points) on 16 vCPUs.", "r²SCAN+rVV10+SOC single point with band energies, 2 runs (12 atoms, 3×3×3 k-mesh): 8 s (bands at 11 k-points) and 11 s (with a search for the band edges over many further k-points) on 16 vCPUs (AMD EPYC).", "Together these used 24 vCPU-minutes."]}}